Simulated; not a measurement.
{"formula": "Ni6Ga2H", "space_group": "Fm-3m", "property": "electric field gradients and quadrupole couplings", "method": {"name": "r²SCAN", "program": "our DFT code", "known_error": "In our tests on 74 crystals, none a known magnet or with a U, 83 quadrupole couplings lay typically 10% from the measured ones, but small ones can be far off, and in four salts with nearly degenerate d orbitals Fe's Mössbauer splittings were mostly 1.6 to 3 times too large."}, "notes": ["The gradients are for atoms at rest. Vzz is the tensor's principal value of largest size. A coupling is the size of eQVzz/h, for the isotope's tabulated quadrupole moment Q (Stone, IAEA, INDC(NDS)-0833, 2021).", "The gradient at Ni is less sure than the known error says. In our repeats of gradients over 0.3 × 10²¹ V/m² that passed our other checks, our DFT code's and VASP's sizes differed by over a quarter at 17 of 48 sites of Ni and 12 of 44 of Ir, against 4% of all others.", "The gradients are those of the magnetic state, whose order, uneven filling of the orbitals or slight distortion can give a site a gradient or an asymmetry that the structure's symmetry forbids. Where it makes a site's atoms differ, the largest is given. An NQR line leaves out the hyperfine field of that order, which would split it.", "Our tests had no ²H."], "caution": "The crystal's structure or ground state is in some doubt; see the notes after the results.", "values": {"sites": {"Ni": {"Vzz_1e21_V_per_m2": -1.12, "asymmetry": 0.0, "Vzz_axis": "along ⟨100⟩ (towards a neighbouring H)", "isotope": "61Ni", "quadrupole_coupling_size_MHz": 4.39, "highest_NQR_line_MHz": 2.2}, "Ga": {"Vzz_1e21_V_per_m2": 0.0}, "H": {"Vzz_1e21_V_per_m2": 0.0}}}, "structure": {"cell": {"a": 7.123}, "sites": [["Ni", "24e", 0.2531, 0, 0], ["Ga", "8c", 0.25, 0.25, 0.25], ["H", "4a", 0, 0, 0]], "relaxed_in": "r²SCAN", "starting_structure": "a guess, made by putting other elements into another crystal's structure, and relaxing or resizing it with learned potentials"}, "ground_state": {"method": "r²SCAN", "program": "our DFT code", "energy_above_hull_meV_per_atom": 0, "magnetic_order": "ferromagnetic"}, "notes_on_the_results": {"notes": ["Among the atoms of Ni, Vzz lies along 3 different directions.", "By Löwdin's projections, Ni's d orbitals hold 8.88 electrons, and dxy + dx²−y² − (dxz + dyz)/2 − dz² is +0.05, with z along the axis of Vzz. These counts move charge from anions to cations, so they compare only between sites with like neighbours, and to about 0.03 electron. A positive imbalance makes Vzz more positive, but uneven p orbitals, which aren't counted, often outweigh it.", "The remaining notes are on the crystal's structure and ground state.", "Learned potentials relaxed some other structures of this formula and put them higher, and DFT didn't calculate them, so one may still be lower.", "DFT often gives a metal weak moments that the real one lacks, so this one's may not be real."]}, "run_times": {"this_property": ["Our DFT code, r²SCAN single point with electric field gradients (9 atoms, 16×16×16 k-mesh, spin-polarised): 26 s on 16 vCPUs (Intel Xeon).", "Our DFT code, r²SCAN single point with electric field gradients (9 atoms, 13×13×13 k-mesh, spin-polarised): 1.7 min on 4 vCPUs (Intel Xeon).", "Our DFT code, r²SCAN single point (9 atoms, 1,024 k-points, spin-polarised): 72 s on 4 vCPUs (Intel Xeon).", "Together these used 19 vCPU-minutes."]}}